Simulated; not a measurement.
{"series": "A free film of a compound in the phase polar orthorhombic (Pca2₁) with (111) faces, 5 layers of cations thick, at its crystal's own lattice, with 1 × (O replaced by N on the polarisation's positive face and H⁺ added on its negative one) in the cell", "what_changes": "the compound", "about": "These values are gathered from the members' own records, and the series may have further members that aren't given here. A pair of members is compared in the methods that have both. The methods disagree on it if two put it in opposite orders, each by more than any stated margin, and it's otherwise too close to tell if one is within that margin. Signs are counted likewise. A percentage is null where the mean size is within the margin. Agreement between methods doesn't show that they're right.", "quantities": [{"quantity": "the mean surface energy of its two faces, against free NH3 and H2O at 0 K, in J/m²", "methods_and_checks": ["Single points, in VASP unless another code is named, on r²SCAN+rVV10 structures that the learned potential PET-MAD searched, at 0 K with static nuclei. One-shot HSE06 is HSE06's energy and levels on r²SCAN+rVV10's orbitals, without self-consistency. It hasn't been checked against measurements. A search with twice the effort, from another seed, found a lower form, by over 0.02 J/m², in 3 of 34 films with an ending or moved ions that keep their phase. The largest gain was 0.09 J/m², or 8% of their mean surface energy. The records give the forms so found, but a film with no such start may have missed as much."], "members": [{"member": "HfO2", "r²SCAN+rVV10": 1.834, "r²SCAN": 1.584, "PBEsol": 1.471, "LDA": 1.714, "one-shot HSE06": 1.423}, {"member": "ZrO2", "r²SCAN+rVV10": 1.688, "r²SCAN": 1.459, "PBEsol": 1.375, "LDA": 1.612, "one-shot HSE06": 1.341}, {"member": "Hf0.5Zr0.5O2", "r²SCAN+rVV10": 1.766, "r²SCAN": 1.526, "PBEsol": 1.428, "LDA": 1.669, "one-shot HSE06": 1.389}], "agreement": {"margin": 0.02, "all methods": {"on_each_member's_sign": {"agree": 3, "disagree": 0}, "on_each_pair's_order": {"agree": 3, "disagree": 0}}, "r²SCAN against r²SCAN+rVV10": {"on_each_member's_sign": {"agree": 3, "disagree": 0}, "on_each_pair's_order": {"agree": 3, "disagree": 0}, "mean_difference": -0.24, "mean_absolute_difference_as_percent_of_the_mean_size": 13.6, "mean_absolute_difference_in_changes_between_members_as_percent_of_their_mean_size": 14.4}, "PBEsol against r²SCAN+rVV10": {"on_each_member's_sign": {"agree": 3, "disagree": 0}, "on_each_pair's_order": {"agree": 3, "disagree": 0}, "mean_difference": -0.338, "mean_absolute_difference_as_percent_of_the_mean_size": 19.2, "mean_absolute_difference_in_changes_between_members_as_percent_of_their_mean_size": 34.2}, "LDA against r²SCAN+rVV10": {"on_each_member's_sign": {"agree": 3, "disagree": 0}, "on_each_pair's_order": {"agree": 3, "disagree": 0}, "mean_difference": -0.0977, "mean_absolute_difference_as_percent_of_the_mean_size": 5.5, "mean_absolute_difference_in_changes_between_members_as_percent_of_their_mean_size": 30.1}, "one-shot HSE06 against r²SCAN+rVV10": {"on_each_member's_sign": {"agree": 3, "disagree": 0}, "on_each_pair's_order": {"agree": 3, "disagree": 0}, "mean_difference": -0.378, "mean_absolute_difference_as_percent_of_the_mean_size": 21.5, "mean_absolute_difference_in_changes_between_members_as_percent_of_their_mean_size": 43.8}}}, {"quantity": "the film's energy over the compound's usual crystal, against free NH3 and H2O at 0 K, in meV per cation", "methods_and_checks": ["Single points, in VASP unless another code is named, on r²SCAN+rVV10 structures that the learned potential PET-MAD searched, at 0 K with static nuclei. One-shot HSE06 is HSE06's energy and levels on r²SCAN+rVV10's orbitals, without self-consistency. It hasn't been checked against measurements. A search with twice the effort, from another seed, found a lower form, by over 0.02 J/m², in 3 of 34 films with an ending or moved ions that keep their phase. The largest gain was 0.09 J/m², or 8% of their mean surface energy. The records give the forms so found, but a film with no such start may have missed as much."], "members": [{"member": "HfO2", "r²SCAN+rVV10": 559.0, "r²SCAN": 505.8, "PBEsol": 472.3, "LDA": 529.0, "one-shot HSE06": 470.9}, {"member": "ZrO2", "r²SCAN+rVV10": 516.8, "r²SCAN": 466.7, "PBEsol": 445.1, "LDA": 500.4, "one-shot HSE06": 445.2}, {"member": "Hf0.5Zr0.5O2", "r²SCAN+rVV10": 538.9, "r²SCAN": 487.0, "PBEsol": 459.7, "LDA": 516.0, "one-shot HSE06": 459.6}], "agreement": {"margin": 3.0, "all methods": {"on_each_member's_sign": {"agree": 3, "disagree": 0}, "on_each_pair's_order": {"agree": 3, "disagree": 0}}, "r²SCAN against r²SCAN+rVV10": {"on_each_member's_sign": {"agree": 3, "disagree": 0}, "on_each_pair's_order": {"agree": 3, "disagree": 0}, "mean_difference": -51.7, "mean_absolute_difference_as_percent_of_the_mean_size": 9.6, "mean_absolute_difference_in_changes_between_members_as_percent_of_their_mean_size": 7.3}, "PBEsol against r²SCAN+rVV10": {"on_each_member's_sign": {"agree": 3, "disagree": 0}, "on_each_pair's_order": {"agree": 3, "disagree": 0}, "mean_difference": -79.2, "mean_absolute_difference_as_percent_of_the_mean_size": 14.7, "mean_absolute_difference_in_changes_between_members_as_percent_of_their_mean_size": 35.5}, "LDA against r²SCAN+rVV10": {"on_each_member's_sign": {"agree": 3, "disagree": 0}, "on_each_pair's_order": {"agree": 3, "disagree": 0}, "mean_difference": -23.1, "mean_absolute_difference_as_percent_of_the_mean_size": 4.3, "mean_absolute_difference_in_changes_between_members_as_percent_of_their_mean_size": 32.2}, "one-shot HSE06 against r²SCAN+rVV10": {"on_each_member's_sign": {"agree": 3, "disagree": 0}, "on_each_pair's_order": {"agree": 3, "disagree": 0}, "mean_difference": -79.7, "mean_absolute_difference_as_percent_of_the_mean_size": 14.8, "mean_absolute_difference_in_changes_between_members_as_percent_of_their_mean_size": 39.1}}}, {"quantity": "the film's gap, in eV", "methods_and_checks": ["Single points, in VASP unless another code is named, on r²SCAN+rVV10 structures that the learned potential PET-MAD searched, at 0 K with static nuclei. One-shot HSE06 is HSE06's energy and levels on r²SCAN+rVV10's orbitals, without self-consistency. The crystals' ionisation energies in HSE06, one-shot or self-consistent, against 9 from photoemission on oxides and GaN: 7% off on average (our mark is 10%), and 3 are too large in size; the changes between them are 71% off (mark 50%), and 24 of 27 go the right way. This missed our marks. A search with twice the effort, from another seed, found a lower form, by over 0.02 J/m², in 3 of 34 films with an ending or moved ions that keep their phase. The largest gain was 0.09 J/m², or 8% of their mean surface energy. The records give the forms so found, but a film with no such start may have missed as much. With hydrogen on the faces, the levels depend on which of several nearly tied arrangements is lowest. In 33 of our first 94 watered films with several forms, those within 0.1 eV of each other differed by over 0.5 eV in the vacuum's step, and by up to 1.9 eV, or 30% of an ionisation energy. One-shot gaps are wider than self-consistent ones by 10% in TiO2, 32% in CeO2, and within 5% of them in our other compounds that had both."], "members": [{"member": "HfO2", "r²SCAN+rVV10": 4.59, "one-shot HSE06": 5.67}, {"member": "ZrO2", "r²SCAN+rVV10": 4.17, "one-shot HSE06": 5.26}, {"member": "Hf0.5Zr0.5O2", "r²SCAN+rVV10": 4.22, "one-shot HSE06": 5.32}], "agreement": {"margin": 0.05, "one-shot HSE06 against r²SCAN+rVV10": {"on_each_member's_sign": {"agree": 3, "disagree": 0}, "on_each_pair's_order": {"agree": 2, "disagree": 0, "too_close_to_tell": 1}, "mean_difference": 1.09, "mean_absolute_difference_as_percent_of_the_mean_size": 25.2, "mean_absolute_difference_in_changes_between_members_as_percent_of_their_mean_size": 4.8}}}, {"quantity": "the crystal's ionisation energy through the film's faces, as their mean, in eV", "methods_and_checks": ["Single points, in VASP unless another code is named, on r²SCAN+rVV10 structures that the learned potential PET-MAD searched, at 0 K with static nuclei. One-shot HSE06 is HSE06's energy and levels on r²SCAN+rVV10's orbitals, without self-consistency. The crystals' ionisation energies in HSE06, one-shot or self-consistent, against 9 from photoemission on oxides and GaN: 7% off on average (our mark is 10%), and 3 are too large in size; the changes between them are 71% off (mark 50%), and 24 of 27 go the right way. This missed our marks. A search with twice the effort, from another seed, found a lower form, by over 0.02 J/m², in 3 of 34 films with an ending or moved ions that keep their phase. The largest gain was 0.09 J/m², or 8% of their mean surface energy. The records give the forms so found, but a film with no such start may have missed as much. With hydrogen on the faces, the levels depend on which of several nearly tied arrangements is lowest. In 33 of our first 94 watered films with several forms, those within 0.1 eV of each other differed by over 0.5 eV in the vacuum's step, and by up to 1.9 eV, or 30% of an ionisation energy. One-shot gaps are wider than self-consistent ones by 10% in TiO2, 32% in CeO2, and within 5% of them in our other compounds that had both."], "members": [{"member": "HfO2", "r²SCAN+rVV10": 6.73, "one-shot HSE06": 7.48}, {"member": "ZrO2", "r²SCAN+rVV10": 6.64, "one-shot HSE06": 7.39}, {"member": "Hf0.5Zr0.5O2", "r²SCAN+rVV10": 6.65, "one-shot HSE06": 7.4}], "agreement": {"margin": 0.05, "one-shot HSE06 against r²SCAN+rVV10": {"on_each_member's_sign": {"agree": 3, "disagree": 0}, "on_each_pair's_order": {"agree": 2, "disagree": 0, "too_close_to_tell": 1}, "mean_difference": 0.75, "mean_absolute_difference_as_percent_of_the_mean_size": 11.2, "mean_absolute_difference_in_changes_between_members_as_percent_of_their_mean_size": 0.0}}}, {"quantity": "the energy of the change from the bare film, against free NH3 and H2O at 0 K, in eV for each pair of charges", "methods_and_checks": ["Single points, in VASP unless another code is named, on r²SCAN+rVV10 structures that the learned potential PET-MAD searched, at 0 K with static nuclei. One-shot HSE06 is HSE06's energy and levels on r²SCAN+rVV10's orbitals, without self-consistency. It hasn't been checked against measurements. A search with twice the effort, from another seed, found a lower form, by over 0.02 J/m², in 3 of 34 films with an ending or moved ions that keep their phase. The largest gain was 0.09 J/m², or 8% of their mean surface energy. The records give the forms so found, but a film with no such start may have missed as much."], "members": [{"member": "HfO2", "r²SCAN+rVV10": 0.399, "r²SCAN": 0.461, "PBEsol": 0.273, "LDA": 0.252, "one-shot HSE06": 0.374}, {"member": "ZrO2", "r²SCAN+rVV10": 0.565, "r²SCAN": 0.632, "PBEsol": 0.482, "LDA": 0.444, "one-shot HSE06": 0.543}, {"member": "Hf0.5Zr0.5O2", "r²SCAN+rVV10": 0.586, "r²SCAN": 0.638, "PBEsol": 0.439, "LDA": 0.444, "one-shot HSE06": 0.531}], "agreement": {"margin": 0.03, "all methods": {"on_each_member's_sign": {"agree": 3, "disagree": 0}, "on_each_pair's_order": {"agree": 2, "disagree": 0, "too_close_to_tell": 1}}, "r²SCAN against r²SCAN+rVV10": {"on_each_member's_sign": {"agree": 3, "disagree": 0}, "on_each_pair's_order": {"agree": 2, "disagree": 0, "too_close_to_tell": 1}, "mean_difference": 0.0603, "mean_absolute_difference_as_percent_of_the_mean_size": 11.7, "mean_absolute_difference_in_changes_between_members_as_percent_of_their_mean_size": 8.0}, "PBEsol against r²SCAN+rVV10": {"on_each_member's_sign": {"agree": 3, "disagree": 0}, "on_each_pair's_order": {"agree": 2, "disagree": 0, "too_close_to_tell": 1}, "mean_difference": -0.119, "mean_absolute_difference_as_percent_of_the_mean_size": 23.0, "mean_absolute_difference_in_changes_between_members_as_percent_of_their_mean_size": 34.2}, "LDA against r²SCAN+rVV10": {"on_each_member's_sign": {"agree": 3, "disagree": 0}, "on_each_pair's_order": {"agree": 2, "disagree": 0, "too_close_to_tell": 1}, "mean_difference": -0.137, "mean_absolute_difference_as_percent_of_the_mean_size": 26.5, "mean_absolute_difference_in_changes_between_members_as_percent_of_their_mean_size": 13.9}, "one-shot HSE06 against r²SCAN+rVV10": {"on_each_member's_sign": {"agree": 3, "disagree": 0}, "on_each_pair's_order": {"agree": 2, "disagree": 0, "too_close_to_tell": 1}, "mean_difference": -0.034, "mean_absolute_difference_as_percent_of_the_mean_size": 6.6, "mean_absolute_difference_in_changes_between_members_as_percent_of_their_mean_size": 17.6}}}, {"quantity": "the mean surface stress, in N/m", "methods_and_checks": ["Single points, in VASP unless another code is named, on r²SCAN+rVV10 structures that the learned potential PET-MAD searched, at 0 K with static nuclei. One-shot HSE06 is HSE06's energy and levels on r²SCAN+rVV10's orbitals, without self-consistency. It hasn't been checked against measurements. A search with twice the effort, from another seed, found a lower form, by over 0.02 J/m², in 3 of 34 films with an ending or moved ions that keep their phase. The largest gain was 0.09 J/m², or 8% of their mean surface energy. The records give the forms so found, but a film with no such start may have missed as much."], "members": [{"member": "HfO2", "r²SCAN+rVV10": 3.66}, {"member": "ZrO2", "r²SCAN+rVV10": 3.25}, {"member": "Hf0.5Zr0.5O2", "r²SCAN+rVV10": 3.59}]}, {"quantity": "the vacuum's level beside the polarisation's negative face, over that beside its positive one, in eV", "methods_and_checks": ["Single points, in VASP unless another code is named, on r²SCAN+rVV10 structures that the learned potential PET-MAD searched, at 0 K with static nuclei. One-shot HSE06 is HSE06's energy and levels on r²SCAN+rVV10's orbitals, without self-consistency. It hasn't been checked against measurements. A search with twice the effort, from another seed, found a lower form, by over 0.02 J/m², in 3 of 34 films with an ending or moved ions that keep their phase. The largest gain was 0.09 J/m², or 8% of their mean surface energy. The records give the forms so found, but a film with no such start may have missed as much. With hydrogen on the faces, the levels depend on which of several nearly tied arrangements is lowest. In 33 of our first 94 watered films with several forms, those within 0.1 eV of each other differed by over 0.5 eV in the vacuum's step, and by up to 1.9 eV, or 30% of an ionisation energy."], "members": [{"member": "HfO2", "r²SCAN+rVV10": -0.46, "r²SCAN": -0.46, "PBEsol": -0.46, "LDA": -0.47}, {"member": "ZrO2", "r²SCAN+rVV10": -0.41, "r²SCAN": -0.41, "PBEsol": -0.41, "LDA": -0.42}, {"member": "Hf0.5Zr0.5O2", "r²SCAN+rVV10": -0.5, "r²SCAN": -0.5, "PBEsol": -0.49, "LDA": -0.51}], "agreement": {"margin": 0.05, "all methods": {"on_each_member's_sign": {"agree": 3, "disagree": 0}, "on_each_pair's_order": {"agree": 1, "disagree": 0, "too_close_to_tell": 2}}, "r²SCAN against r²SCAN+rVV10": {"on_each_member's_sign": {"agree": 3, "disagree": 0}, "on_each_pair's_order": {"agree": 1, "disagree": 0, "too_close_to_tell": 2}, "mean_difference": 0.0, "mean_absolute_difference_as_percent_of_the_mean_size": 0.0, "mean_absolute_difference_in_changes_between_members_as_percent_of_their_mean_size": 0.0}, "PBEsol against r²SCAN+rVV10": {"on_each_member's_sign": {"agree": 3, "disagree": 0}, "on_each_pair's_order": {"agree": 1, "disagree": 0, "too_close_to_tell": 2}, "mean_difference": 0.00333, "mean_absolute_difference_as_percent_of_the_mean_size": 0.7, "mean_absolute_difference_in_changes_between_members_as_percent_of_their_mean_size": 11.1}, "LDA against r²SCAN+rVV10": {"on_each_member's_sign": {"agree": 3, "disagree": 0}, "on_each_pair's_order": {"agree": 1, "disagree": 0, "too_close_to_tell": 2}, "mean_difference": -0.01, "mean_absolute_difference_as_percent_of_the_mean_size": 2.2, "mean_absolute_difference_in_changes_between_members_as_percent_of_their_mean_size": 0.0}}}, {"quantity": "the polar shift in the film's middle, as a percentage of the crystal's", "methods_and_checks": ["Single points, in VASP unless another code is named, on r²SCAN+rVV10 structures that the learned potential PET-MAD searched, at 0 K with static nuclei. One-shot HSE06 is HSE06's energy and levels on r²SCAN+rVV10's orbitals, without self-consistency. It hasn't been checked against measurements. A search with twice the effort, from another seed, found a lower form, by over 0.02 J/m², in 3 of 34 films with an ending or moved ions that keep their phase. The largest gain was 0.09 J/m², or 8% of their mean surface energy. The records give the forms so found, but a film with no such start may have missed as much. With hydrogen on the faces, the levels depend on which of several nearly tied arrangements is lowest. In 33 of our first 94 watered films with several forms, those within 0.1 eV of each other differed by over 0.5 eV in the vacuum's step, and by up to 1.9 eV, or 30% of an ionisation energy."], "members": [{"member": "HfO2", "r²SCAN+rVV10": 101.0}, {"member": "ZrO2", "r²SCAN+rVV10": 101.0}, {"member": "Hf0.5Zr0.5O2", "r²SCAN+rVV10": 101.0}]}]}